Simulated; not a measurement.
{"formula": "Na4Sc3CrTe8", "space_group": "R-3m", "property": "effective masses", "method": {"name": "r²SCAN+rVV10 without spin–orbit coupling or phonons, as the bare bands' conductivity masses, averaged over each edge's carriers at 300 K", "program": "The DFT code and BoltzTraP2 26.3.1", "known_error": "We have no test on magnets, whose masses depend strongly on the functional."}, "notes": ["A carrier's mass is the harmonic mean over directions.", "The distance to the next band is the least at one k-point, among the states within 0.1 eV of the edge.", "The masses are averaged over magnetic domains.", "Spin–orbit coupling splits a degenerate valence top, and can make the holes' density-of-states mass lighter.", "The moments are held in their order, which a real crystal may have lost at 300 K. Another order, even of nearly the same energy, can halve or double a heavy mass.", "The calculated cell is nearly 8 copies of a smaller one. That folds the bands, so the next band can be the same one, brought from another wavevector.", "The remaining notes are on the crystal's structure and ground state.", "The ground state's band edges weren't searched for again with spin–orbit coupling, so its gap with that may be too wide. The ground state's two gaps alone don't show whether spin–orbit coupling has inverted the bands.", "Without a U, the gap in r²SCAN+rVV10 of a compound with moments on an open d shell can be several times too narrow.", "With spin–orbit coupling a gap in r²SCAN+rVV10 is usually too narrow, unless the bands are inverted, so it needn't be nearer the real one than the gap without.", "r²SCAN+rVV10 can choose the wrong magnetic order, or give one to a crystal that really has none."], "caution": "Some of these results are doubtful; see the notes after them.", "structure": {"cell": {"a": 8.342, "c": 22.177}, "sites": [["Na", "3a", 0, 0, 0], ["Na", "9e", 0.5, 0, 0], ["Sc", "9d", 0.5, 0, 0.5], ["Cr", "3b", 0, 0, 0.5], ["Te", "6c", 0, 0, 0.2414], ["Te", "18h", 0.1609, 0.8391, 0.5723]], "relaxed_in": "r²SCAN+rVV10", "starting_structure": "a calculated one from the Alexandria database"}, "values": {"electron_mass_mₑ": 0.9, "electron_masses_by_direction_mₑ": {"in the ab plane": 0.74, "along c": 1.5}, "electron_density_of_states_mass_mₑ": 0.91, "effective_density_of_conduction_states_at_300_K_per_cm3": 2.2e+19, "distance_to_the_next_conduction_band_of_its_spin_eV": 0.35, "hole_mass_mₑ": 0.44, "hole_masses_by_direction_mₑ": {"in the ab plane": 0.3, "along c": 3.5}, "hole_density_of_states_mass_mₑ": 1.0, "effective_density_of_valence_states_at_300_K_per_cm3": 2.5e+19, "distance_to_the_next_valence_band_of_its_spin_eV": 0.0}, "ground_state": {"method": "r²SCAN+rVV10", "program": "dft", "energy_above_hull_meV_per_atom": 20, "magnetic_order": "antiferromagnetic"}, "notes_on_the_results": {"notes": ["Spin–orbit coupling, which is left out, takes much of r²SCAN+rVV10's gap, so the real masses may be far from these, and even several times lighter.", "Two bands of one spin meet at the valence top, to within 5 meV.", "The gap of these bands, 0.41 eV, is well under HSE06's, 0.74, but HSE06 can overstate the gaps of such compounds, so either may be the nearer.", "The real crystal may be a metal, without these band edges."]}, "run_times": {"this_property": ["r²SCAN+rVV10 single point with band energies, 6 runs (32 atoms, 54 k-points, spin-polarised): from 31 s (bands at 24 k-points) to 9.4 min (bands at 257 k-points) on 16 vCPUs, summing to 31 min.", "BoltzTraP2, band interpolation and Boltzmann transport (32 atoms, 10 bands, 702 irreducible k-points): 17 s on 4 vCPUs (AMD EPYC).", "Together these used 8.4 vCPU-hours."]}}